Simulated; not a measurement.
{"formula": "Y4Ga3Sn", "space_group": "Imm2", "property": "orbital make-up of the electronic states", "method": {"name": "r²SCAN, with Löwdin's projections of the states", "program": "our DFT code", "known_error": "In our tests on 61 crystals, our DFT code and VASP agreed within 0.05 eV on a centre and 1 point on a share nine times in ten, but another choice of orbitals often changes a share by 10 to 60% of itself, and typically moves a centre by 0.1 eV, or by 0.3 for an early metal's d and 0.7 for a metal's p."}, "notes": ["Our DFT code projects the states on free atoms' orbitals, made orthogonal by Löwdin's method, and our own script averages over energy, so counts and shares are approximate.", "The values leave out spin–orbit coupling."], "caution": "The crystal's structure or ground state is in some doubt; see the notes after the results.", "values": {"filled_shells": null, "shares_at_the_fermi_level_percent": null}, "structure": {"cell": {"a": 4.245, "b": 4.251, "c": 21.948}, "sites": [["Y", "2a", 0, 0, 0], ["Y", "2a", 0, 0, 0.3927], ["Y", "2b", 0, 0.5, 0.147], ["Y", "2b", 0, 0.5, 0.7576], ["Ga", "2a", 0, 0, 0.5307], ["Ga", "2a", 0, 0, 0.8607], ["Ga", "2b", 0, 0.5, 0.2874], ["Sn", "2b", 0, 0.5, 0.6118]], "relaxed_in": "r²SCAN", "starting_structure": "a calculated one, made by putting other elements into a structure from the Materials Project or the Crystallography Open Database and relaxing it with the learned potential PET-OMat"}, "ground_state": {"method": "r²SCAN", "program": "our DFT code", "energy_above_hull_meV_per_atom": 21, "magnetic_order": "ferromagnetic", "kind_of_order_is_decided_in_this_method": false}, "notes_on_the_results": {"notes": ["A run for this analysis departs from the ground state's: a moment differs by 0.18 μB. So one of the two isn't converged, or they are in different states. For that reason its figures, which follow, don't count as the crystal's values. Filled states per atom, of the shells that this analysis covers, with their centre, and in brackets their mean energies around the 10% and the 90% mark: Y 4d, 2.0 electrons at −1.70 eV (−5.90 to −0.19); Ga 4s, 1.1 electrons at −6.23 eV (−8.38 to −3.25); Ga 4p, 2.4 electrons at −1.91 eV (−5.58 to −0.52); Sn 5s, 1.2 electrons at −7.76 eV (−9.19 to −4.63); Sn 5p, 3.0 electrons at −2.46 eV (−5.46 to −1.01). Energies are from the Fermi level, and states are counted down to −17 eV. A shell may have gaps between its marks, and a little weight in a distant band can pull either one far out. The d shell of Y is wide enough to take in part of its neighbours' states, so its count can be too high.", "A run for this analysis departs from the ground state's: a moment differs by 0.18 μB. So one of the two isn't converged, or they are in different states. For that reason its figures, which follow, don't count as the crystal's values. States at the Fermi level, per eV and per atom of each element: Y 4d 0.871, Ga 4s 0.008, Ga 4p 0.270, Sn 5s 0.008 and Sn 5p 0.167. So the states there are 74% Y 4d, 1% Ga 4s, 17% Ga 4p, 4% Sn 5p and 5% in other orbitals. The d shell of Y is wide enough to take in part of its neighbours' states, so its share can be too high. All the states, of both spins, per eV and atom: 0.589 at the Fermi level. Below it they average 0.682 over 0.3 eV and 0.752 over 1.5 eV, and above it 0.622 and 0.543. Within 1.5 eV of the Fermi level, and averaged over about 0.1 eV, that density is highest (0.98) at −1.05 eV, and stays above half of that from −1.98 to +0.97 eV, which reaches beyond those 1.5 eV. It is lowest (0.40) at the upper end of that range.", "The remaining notes are on the crystal's structure and ground state.", "Another structure of this formula, one from Alexandria in space group Pmm2, lies 11 meV per atom below the crystal.", "The magnetic order is undecided, since the lowest states are too close to rank with confidence. DFT often gives a metal weak moments that the real one lacks, so this one's may not be real."]}, "run_times": {"this_property": ["Our DFT code, r²SCAN single point with density of states, 2 runs (8 atoms, 16×16×16 k-mesh for the density of states, spin-polarised): 3.5 min (9×9×9 k-mesh) and 5.7 min (13×13×13 k-mesh) on 16 vCPUs (AMD EPYC)."]}}